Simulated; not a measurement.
{"formula": "Li2BaSiO4", "space_group": "P6_3cm", "property": "band gap under pressure", "method": {"name": "r²SCAN, from cells of slightly less and more volume with the shape and atoms relaxed, at 0 K", "program": "dft", "known_error": "In our tests of r²SCAN on nine mostly stiff crystals without moments, the gap's dE/d ln V was on average 1.0 eV from the measured one and its dE/dP 7 meV per GPa, though a soft crystal's error per GPa can be many times that."}, "notes": ["The remaining notes are on the crystal's structure and ground state.", "The gap in r²SCAN is typically 20 to 30% too narrow, by our tests."], "values": {"gap_slope_with_pressure_meV_per_GPa": 66.0, "gap_slope_with_log_volume_eV": -5.39, "least_direct_gap_slope_with_log_volume_eV": -5.39, "hydrostatic_bulk_modulus_GPa": 81.6}, "structure": {"cell": {"a": 8.101, "c": 10.581}, "sites": [["Li", "6c", 0.2262, 0, 0], ["Li", "6c", 0.2671, 0, 0.3615], ["Ba", "6c", 0.4265, 0, 0.6486], ["Si", "2a", 0, 0, 0.2327], ["Si", "4b", "1/3", "2/3", 0.4022], ["O", "2a", 0, 0, 0.391], ["O", "4b", "1/3", "2/3", 0.2481], ["O", "6c", 0.1926, 0, 0.1859], ["O", "12d", 0.2241, 0.4462, 0.9529]], "relaxed_in": "r²SCAN", "starting_structure": "a measured one from the Crystallography Open Database"}, "ground_state": {"method": "r²SCAN", "program": "dft", "energy_above_hull_meV_per_atom": 0, "band_gap_eV": 5.32, "magnetic_order": "none"}, "notes_on_the_results": {"notes": ["With 2% less and more volume (steps of 0.02 in ln V), and the shape and atoms relaxed, the pressure changes by +1.71 and −1.56 GPa, which is a bulk modulus of 81.6 GPa. Each 1% of volume changes a by 0.30% and c by 0.41%.", "The r²SCAN gap changes by +107 meV when squeezed and by −108 meV when stretched, so dE/d ln V is −5.39 eV and dE/dP is 66.0 meV per GPa.", "The gap stays direct, so the least direct gap has nearly the same slope."]}, "run_times": {"this_property": ["r²SCAN relaxation in a fixed cell, 5 runs (48 atoms, 100 k-points): from 30 s (1 step) to 65 s (5 steps) on 16 vCPUs (Intel Xeon), summing to 3.8 min.", "r²SCAN single point with band energies, 3 runs (48 atoms, 3×3×3 k-mesh, bands at 24 k-points): 21 to 42 s each on 16 vCPUs (Intel Xeon), summing to 1.8 min.", "Together these used 89 vCPU-minutes."]}}